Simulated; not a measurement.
{"formula": "BeSnF4", "space_group": "P2_1/m", "property": "electric field gradients and quadrupole couplings", "method": {"name": "r²SCAN+rVV10", "program": "dft", "known_error": "In our tests on 74 crystals, 83 quadrupole couplings of various elements lay typically 10% from the measured ones, and within 25% four times in five, though small ones can be far off."}, "notes": ["The gradients are for atoms at rest. Vzz is the tensor's principal value of largest size. A coupling is the size of eQVzz/h, for the isotope's tabulated quadrupole moment Q (Stone, IAEA, INDC(NDS)-0833, 2021). A site's number counts its element's sites in the structure's order.", "Spin–orbit coupling is left out, which can move the gradients at and beside Sn. In our tests it moved some heavy elements' by next to nothing, and Bi's in Bi₂Se₃ by over half.", "The remaining notes are on the crystal's structure and ground state.", "The gap of a halide in r²SCAN+rVV10 is typically 25 to 35% too narrow, by our tests."], "values": {"sites": {"Be": {"Vzz_1e21_V_per_m2": 0.112, "asymmetry": 0.1, "Vzz_axis": "at 81° to its shortest bond (to F)", "isotope": "9Be", "quadrupole_coupling_size_MHz": 0.144, "highest_NQR_line_MHz": 0.072}, "Sn": {"Vzz_1e21_V_per_m2": -17.7, "asymmetry": 0.12}, "F1": {"Vzz_1e21_V_per_m2": 10.2, "asymmetry": 0.35}, "F2": {"Vzz_1e21_V_per_m2": 7.44, "asymmetry": 0.57}, "F3": {"Vzz_1e21_V_per_m2": 7.84, "asymmetry": 0.39}}}, "structure": {"cell": {"a": 4.805, "b": 6.857, "c": 5.057, "beta": 94.58}, "sites": [["Be", "2e", 0.2317, 0.25, 0.0965], ["Sn", "2e", 0.7281, 0.25, 0.6254], ["F", "2e", 0.3494, 0.25, 0.8157], ["F", "2e", 0.9088, 0.25, 0.0338], ["F", "4f", 0.3298, 0.0708, 0.2628]], "relaxed_in": "r²SCAN+rVV10", "starting_structure": "a calculated one from the Alexandria database"}, "ground_state": {"method": "r²SCAN+rVV10", "program": "dft", "energy_above_hull_meV_per_atom": 10, "magnetic_order": "none"}, "run_times": {"this_property": ["r²SCAN+rVV10 single point with electric field gradients (12 atoms, 240 k-points): 9 s on 16 vCPUs (Intel Xeon)."]}}